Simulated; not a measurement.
{"formula": "Cr3RuIr4", "space_group": "Pmma", "property": "relaxed structure and formation energy", "method": {"name": "r²SCAN", "program": "dft", "known_error": "On magnetic metals in our tests, it missed measured formation enthalpies by 0.08 eV per atom and volumes by 2% on average. Its competing phases and elements may have used any of our builds. Put on one zero, their energies agreed within 0.13 meV per atom in nine of ten, but about one magnetic run in fifty ended in another state."}, "notes": ["A learned potential took the relaxation's first steps, and DFT finished it. No distortion of lower symmetry was looked for, except any that an order of spins or orbitals brings, so the crystal may be unstable against one.", "The values with spin–orbit coupling rest on a further run, with no atom moved and the spins started along c. All the others leave it out.", "The hull is built from a list of measured and predicted phases of these elements, in the same method. Most of those were relaxed by a learned potential and then loosely by DFT, which in a few left the potential's cell as it was.", "In our tests the cohesive energies of 22 transition metals missed by 0.4 eV per atom on average, and a compound carries its elements' errors in proportion.", "The states at the Fermi level are averaged over about 0.1 eV.", "A label such as Cr1 counts that element's sites, in the structure's order.", "The formation energy is relative to antiferromagnetic bcc Cr, hcp Ru and fcc Ir.", "Our list of phases has no other structure of this formula, so none was compared.", "r²SCAN puts the magnetic metals Cr, Fe and Co too low in energy beside many of their compounds, so one that has been made can seem unstable, most of all where that element is among its competing phases. In our tests, the formation energies of CoSb, Co₂P, Zr₂Co, HfCo₂, FeGe, FeSi and Cr₃Si lay about 0.1 to 0.2 eV per atom above measured ones, but those of Pt's alloys with Cr or Fe (CrPt₃, FePt, FePt₃ and Fe₃Pt) lay about as far below.", "The magnetic orders were compared without spin–orbit coupling, which is strong on Ru, and can change which is lowest.", "r²SCAN can give a metal moments that are too large, or that the real one lacks, and can choose the wrong order.", "r²SCAN's large moments on Cr made several metals' volumes over 5% too large in our tests."], "structure": {"cell": {"a": 8.69, "b": 5.407, "c": 4.644}, "sites": [["Cr", "2a", 0, 0, 0], ["Cr", "2e", 0.25, 0, 0.3403], ["Cr", "2f", 0.25, 0.5, 0.3324], ["Ru", "2b", 0, 0.5, 0], ["Ir", "4h", 0, 0.2503, 0.5], ["Ir", "4k", 0.25, 0.2484, 0.8394]], "relaxed_in": "r²SCAN", "before_relaxation": {"source": "a calculated one from the Alexandria database", "space_group": "Pmma", "cell": {"a": 8.642, "b": 5.389, "c": 4.639}, "sites": [["Cr", "2a", 0, 0, 0], ["Cr", "2e", 0.25, 0, 0.3296], ["Cr", "2f", 0.25, 0.5, 0.3304], ["Ru", "2b", 0, 0.5, 0], ["Ir", "4h", 0, 0.2487, 0.5], ["Ir", "4k", 0.25, 0.2475, 0.8402]]}}, "values": {"formation_energy_eV_per_atom": -0.225, "energy_above_hull_meV_per_atom": 0, "cohesive_energy_eV_per_atom": 5.88, "band_gap_eV": 0.0, "states_at_fermi_level_per_eV_per_atom": 0.69, "unenhanced_sommerfeld_coefficient_mJ_per_K2_per_mol_of_atoms": 1.62, "density_g_per_cm3": 15.61, "volume_Å3_per_atom": 13.64, "magnetic_order": "antiferromagnetic", "kind_of_order_is_decided_in_this_method": true, "net_moment_μB_per_formula_unit": 0.0, "formation_energy_with_spin_orbit_eV_per_atom": -0.228, "band_gap_with_spin_orbit_eV": 0.0, "states_at_fermi_level_with_spin_orbit_per_eV_per_atom": 0.69, "dimensions_of_bonding": 3, "is_polar": false, "nearest_neighbours_Å": {"Cr–Ir": 2.66, "Cr–Ru": 2.66}, "neighbours": {"Cr1": "8 Ir (4 at 2.66 and 4 at 2.69 Å), 2 Cr at 2.69 Å and 2 Ru at 2.70 Å [cuboctahedron]", "Cr2": "8 Ir (4 at 2.66, 2 at 2.68 and 2 at 2.69 Å) and 4 Cr (2 at 2.69 and 2 at 2.70 Å) [anticuboctahedron]", "Cr3": "8 Ir (2 at 2.66, 4 at 2.67 and 2 at 2.72 Å), 2 Ru at 2.66 Å and 2 Cr at 2.70 Å [anticuboctahedron]", "Ru": "4 Cr (2 at 2.66 and 2 at 2.70 Å) and 8 Ir (4 at 2.67 and 4 at 2.69 Å) [cuboctahedron]", "Ir1": "6 Cr (2 at 2.66, 2 at 2.67 and 2 at 2.69 Å), 4 Ir (2 at 2.68, 1 at 2.70 and 1 at 2.71 Å) and 2 Ru at 2.69 Å [cuboctahedron]", "Ir2": "6 Cr at 2.66 to 2.72 Å, 2 Ru at 2.67 Å and 4 Ir (2 at 2.68, 1 at 2.69 and 1 at 2.72 Å) [anticuboctahedron]"}, "lowest_mixture_of_other_formulas": [{"formula": "CrIr", "space_group": "Pmma", "share_of_atoms": 0.625, "formation_energy_eV_per_atom": -0.249, "structure_is_by_analogy": true}, {"formula": "CrIr3", "space_group": "Pm-3m", "share_of_atoms": 0.25, "formation_energy_eV_per_atom": -0.249, "structure_is_from": "the Materials Project"}, {"formula": "Ru", "share_of_atoms": 0.125}], "energy_above_that_mixture_meV_per_atom": -7}, "run_times": {"relaxation_and_ground_state": ["The learned potential PET-OMat, first guess at the structure, which DFT may not use (16 atoms): 9 s on 4 vCPUs (Intel Xeon).", "r²SCAN single point (16 atoms, 48 k-points, spin-polarised): 1.8 min on 4 vCPUs (Intel Xeon).", "r²SCAN single point, 3 runs (16 atoms, spin-polarised, light settings): from 36 s (144 k-points) to 48 s (120 k-points) on 16 vCPUs (Intel Xeon), summing to 2.2 min.", "r²SCAN relaxation, 4 runs (spin-polarised): from 36 s (16 atoms, 180 k-points, 6 steps) to 96 s (32 atoms, 90 k-points, 6 steps) on 16 vCPUs (Intel Xeon), summing to 4.5 min.", "r²SCAN single point (16 atoms, 144 k-points, light settings): 36 s on 4 vCPUs (Intel Xeon).", "r²SCAN single point, 40 runs (spin-polarised): from 7 s (16 atoms, 144 k-points, light settings) to 3.5 min (32 atoms, 72 k-points, light settings) on 16 vCPUs, summing to 24 min.", "r²SCAN single point with band energies (32 atoms, 224 k-points, bands at 120 k-points, spin-polarised): 2.5 min on 16 vCPUs (Intel Xeon).", "r²SCAN single point with density of states (32 atoms, 54 k-points, 432-point k-mesh for the density of states, spin-polarised): 56 s on 16 vCPUs (Intel Xeon).", "r²SCAN+SOC single point with density of states (32 atoms, 54 k-points, 432-point k-mesh for the density of states): 2.0 min on 16 vCPUs (AMD EPYC).", "Together these used 9.9 vCPU-hours."]}}